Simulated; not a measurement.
{"formula": "LiSn2As2", "space_group": "R-3m", "property": "sound speeds, the Debye temperature, and rough estimates of the thermal conductivity", "method": {"name": "Christoffel's equation for sound, starting from the crystal as relaxed in rev-vdW-DF2", "program": "VASP 6.6.1", "run_in": "rev-vdW-DF2", "by_quantity": ["Debye temperature, longitudinal speed of sound, transverse speed of sound: rev-vdW-DF2, from the elastic constants"], "in_general": "The elastic constants, from strained cells in the ground state's own method, give the speeds and the Debye temperature. Cahill's model gives the conductivity of a glass, and Slack's formula a rough one for the crystal, with no scattering calculated and the anharmonicity guessed from Poisson's ratio. In our test on 51 measured crystals, with r²SCAN's elastic constants, Slack's was typically off by a factor of 2.6, either way. The ground state's own program gives the stresses. Our own scripts fit the elastic constants to them, and apply the published formulas.", "caveats": ["The real crystal has Sn in place of some of this Li. This is the ideal LiSn₂As₂."]}, "structure": {"cell": {"a": 4.022, "c": 25.344}, "sites": [["Li", "3a", 0, 0, 0], ["Sn", "6c", 0, 0, 0.2149], ["As", "6c", 0, 0, 0.396]], "relaxed_in": "rev-vdW-DF2", "starting_structure": "a calculated one, made by putting other elements into a structure from the Materials Project or the Crystallography Open Database and relaxing it with the learned potential PET-OMat"}, "values": {"longitudinal_sound_speed_of_a_polycrystal_in_km/s": 3.39, "shear_sound_speed_of_a_polycrystal_in_km/s": 1.88, "Debye_mean_of_the_sound_speeds_in_km/s": 2.05, "highest_sound_speed_in_any_direction_in_km/s": 4.01, "lowest_sound_speed_in_any_direction_in_km/s": 1.52, "acoustic_impedance_of_a_polycrystal_in_MRayl": 18.7, "Debye_temperature_from_the_elastic_constants_in_K": 212, "least_lattice_thermal_conductivity_at_300_K_by_Cahill's_model_in_W/(m_K)": 0.47, "lattice_thermal_conductivity_at_300_K_by_Slack's_formula_in_W/(m_K)": null}, "notes_on_the_results": {"notes": ["Sound, from the elastic constants by VASP's rev-vdW-DF2: in a polycrystal 3.39 km/s lengthwise and 1.88 in shear, from a bulk modulus of 37.3 GPa, a shear modulus of 19.7 GPa and a density of 5.53 g/cm³. Its acoustic impedance is 18.7 MRayl.", "The three waves' speeds in km/s are 4.00, 2.30 and 1.52 along a; 2.85, 1.54 and 1.54 along c. Over all directions they range from 1.52 to 4.01.", "Debye temperature: 212 K, from a mean speed of 2.05 km/s, which is over the single crystal's directions and weights the slowest waves most.", "Cahill's model gives 0.47 W/(m K) at 300 K for the conductivity that its lattice would have as a glass, which is roughly the least that it could have.", "In rev-vdW-DF2 it is a metal, whose electrons carry and scatter heat, so Slack's estimate is left out."]}, "run_times": {"this_calculation": ["The learned potential PET-OMat, finite-difference Hessian to precondition DFT's relaxation, 4 runs (5 atoms): 8 to 9 s each on 4 vCPUs (AMD EPYC), summing to 33 s.", "VASP, rev-vdW-DF2 relaxation in a fixed cell for the elastic constants, 4 runs (5 atoms, 17×17×17 k-mesh): from 30 min (3 steps) to 65 min (4 steps) on 16 vCPUs (AMD EPYC), summing to 2.9 h.", "Together these used 47 vCPU-hours."]}}